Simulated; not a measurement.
{"what": "the Hf 4f and O 1s XPS lines at a defect", "defect": "a vacancy of O", "place": "1.1 Å into the amorphous HfO₂ from interface 2, the first interface of SiO₂ with HfO₂", "stack": "HfO₂/SiO₂ on Si(001)", "series": ["XPS lines: the O vacancy in a stack of HfO₂/SiO₂ on Si(001), by its depth at interface 2, the first interface of SiO₂ with HfO₂"], "model": "The clean cell has 289 atoms and is 10.9 × 10.9 Å in the plane. It repeats 16 Å of Si, 6 Å of amorphous SiO₂, 10 Å of amorphous HfO₂ and 6 Å of amorphous SiO₂, with no vacuum. The cell is a periodic stack of 16 Å of Si(001), at its own r²SCAN lattice in the plane, and 10 Å of amorphous HfO₂, of about 9.5 g/cm³, with 6 Å of amorphous SiO₂ between them on each side. The channel's two faces have 24 Si–O and 4 Si–H bonds, and 2 Si–Si between their own atoms. The film has just enough oxygen to close every shell. The learned potentials NEP89 and PET-MAD melted the film and cooled it over about 160 ps, with restraints that kept the faces' chosen bonds, the layers and a small dipole, and kept it from crystallising. It was chosen from several such quenches for a clean gap and a weak field in the channel, in r²SCAN. r²SCAN made and undid 24 defects in it, to let it settle, and relaxed its atoms and its period. A real interface has many local structures, and this is only one model.", "method": "XPS binding energies by ΔSCF in VASP 6.6.1, with plane waves to 420 eV and PAW potentials, in the screened hybrid HSE06, the meta-GGA r²SCAN and the GGA PBEsol, each self-consistent. A binding energy is the total energy with one core electron taken from one atom, less the ground state's, with the atoms held. The valence electrons relax about the hole. The hole is spherical and has no spin, and the other core electrons are frozen, so there are no multiplets, spin–orbit splittings, satellites or widths. The structures were relaxed beforehand in our DFT code's HSE06. The runs have the one k-point (¼, ¼, ¼). The electron leaves the cell, and the hole's periodic images are removed by this study's own solution of Komsa and Pasquarello's model, with the layers' calculated optical permittivities. That leaves a lone hole at its nearest interface, with the thick layer on each side going on for ever, and with any layer of under 8.5 Å between them as it is. No layer has free carriers. The defect has the lowest form that a search found near its site, from starts that were built by rule or proposed by learned potentials. It's named as it was built, and its bonds show what it became. Only a few of the added and near atoms have a hole. Most near ones were picked for a bond to an added atom or for the largest change of their potential in our DFT code, so they aren't typical. Each charge has the spin that a search for lower electronic states found in our DFT code, and keeps it with the hole. Of the charges that stayed at the defect, those given are up to three that HSE06 has lowest as the Fermi level crosses the gap of Si, with the one at its top, and the neutral one of a bare O vacancy. None under −4 was tried, and those over +4 only for some impurities and added protons. The defect's own images are removed by that model too, with static permittivities, and its cell is lined up with the clean stack at the far atoms. The PAW files are H, Hf_sv_GW, O and Si_GW. VASP's warning from BRMIX comes once, as a charged cell's run starts from neutral atoms' densities, and is harmless there. Where mixing didn't settle, a run went on by direct minimisation, and any error from FEXCP is that first try's.", "known_errors": "Against measurements, this study's HSE06 values (r²SCAN's at metals) were off on average by 0.32 eV (28.4%) in 55 shifts of atoms at interfaces or defects (with the right sign in 50 of the 51 of 0.3 eV or more), 0.33 eV (12.1%) in 16 shifts between layers (with the right sign in 16 of the 16 of 0.3 eV or more) and 0.42 eV (42% of a typical shift of 1 eV) in 38 lines counted from another element's or from a metal's Fermi level. Our marks are 25% with nine right signs in ten for each of the first two groups, and 0.5 eV for the third. By those, the first misses. Without GeO₂'s values, whose miss led us to change Ge's PAW file, the first group was 0.29 eV (26.6%) off, and the first misses. 49 more measured values have no calculated one. A measured peak's assignment to a bonding is itself often inferred, and some were measured on another shell, as Ga's and Ge's 3d. Of the shifts in the first two groups, O's 12 were 0.50 eV (32.1%) off. As a test of the frozen core, HSE06's shifts between gas molecules were set against all-electron ΔSCF in PySCF: Hf 4f was, on average over 3 shifts, 0.29 eV (21%) too large; O 1s was, on average over 15 shifts, 0.02 eV (1%) off. In r²SCAN, a cell of twice the area moved six shifts in three clean stacks by up to 0.04 eV (4% of a shift of 1 eV), and a 4 × 4 mesh of k-points by up to 0.01. A shift between two layers includes this model's interface dipole. Its error can only be judged from the band offsets, which have the functional's own error too. In our DFT code's HSE06 its barrier for holes from Si into amorphous SiO₂, as a mean over its interfaces, is 0.61 eV (14%) under the median of 4 laboratories' measurements. In our DFT code's HSE06 its barrier for holes from amorphous HfO₂ into amorphous SiO₂, as a mean over its interfaces, is 0.54 eV (53%) under the median of 2 laboratories' measurements. Over this study's defects the size checks average 0.02, 0.03 and 0.07 eV at charges 0, ±1 and ±2 (about 9, 3 and 6% of the initial-state changes), though far-reaching forms have none. At ±3 and ±4, where few have one, the correction for the defect's images averages 0.4 eV (25%). No higher charge has one, so those are the least sure. ", "notes": ["With the defect in charge +2, 4 bonds beyond the defect's own atoms have formed or broken, so the changes include a rearrangement of the stack.", "The Fermi levels given are this cell's. With the changes of HSE06's energies in a cell of twice the area, another charge is the lowest over 16% of the gap.", "A hole and its periodic images can pull an empty level under the filled ones, and the lowest state then has electrons in that level, which sudden photoemission need not put there. Where that happened or was likely, or the run didn't settle, the value is instead that of the state which direct minimisation reaches from the ground state's orbitals, with no empty bands, of which VASP warns. That is so in HSE06, r²SCAN and PBEsol for Hf283 in the clean stack, Hf176 in the clean stack, Hf136 in the clean stack, Hf285 in the clean stack, Hf285 in charge +2, O234 in charge +2 and Hf285 in charge 0, and in PBEsol for O212 in the clean stack, O142 in the clean stack and O234 in the clean stack, and in r²SCAN and PBEsol for O247 in the clean stack and O234 in charge 0."], "conventions": "A shift is positive where the binding energy is higher, and counts from a layer's mean line in the clean stack: Hf 4f from that of the amorphous HfO₂ and O 1s from that of the amorphous SiO₂ between interfaces 1 and 2. A mean line is that of the layer's regular inner atoms, with their mean initial state and the mean screening of up to three of them. A shift's initial-state part is that of the core's Kohn–Sham level in the ground state, and its final-state part is the rest, which comes from how the hole is screened. Each binding energy is calculated as a difference from the same line in a gas, and put on an absolute scale by the measured O 1s at 539.9 eV in H₂O (as given in Huang, J. Chem. Theory Comput., 20, 7990, 2024). A shift uses no measured value. The valence edge of Si is its bulk's, at the layer's middle in the clean stack, in each functional's own bands, and a crystal's includes spin–orbit coupling. Its distance from this cell's last filled level is our DFT code's, with r²SCAN's for PBEsol. A measurement from the Fermi level is higher by that level's height over the edge. An IAO charge is an atom's charge in our DFT code's intrinsic atomic orbitals, in HSE06, without the hole. Atoms keep their numbers in the clean stack. A depth counts from the plane that divides two layers, which an interface's own atoms can lie on either side of. Interface 1 is the upper (001) face of Si under SiO₂. Interface 2 is the first interface of SiO₂ with HfO₂. Interface 3 is the second interface of SiO₂ with HfO₂. Interface 4 is the lower (001) face of Si under SiO₂. Added atoms follow the last. A change is an atom's binding energy with the defect, less its own in the clean stack. Places in Å count from the defect's centre, with z across the layers. In the model of the images the defect is three Gaussian charges of either sign, at that centre and 4 Å above and below it, which add up to its own and are fitted to the far atoms' levels. A size check is what a cell of twice the area, relaxed again, would add to a line's initial-state part, going by the potential at that atom in our DFT code's HSE06. The values don't include it.", "mean_lines_of_the_clean_stack": [{"line": "O 1s", "layer": "amorphous SiO₂ between interfaces 1 and 2", "inner_atoms": 14, "of_which_a_hole_counts_in_the_mean": 3, "shift_eV": "the zero", "O 1s binding energy from the valence edge of Si, eV": {"HSE06": 531.96, "r²SCAN": 532.28, "PBEsol": 532.44}, "standard_deviation_of_their_initial_state_shifts_in_PBEsol_eV": 0.16, "slope_of_the_layer's_initial_state_shifts_along_z_in_PBEsol_eV_per_nm": -0.34, "part of the line that is screening by the other layers, in the continuum model, eV": -0.54}, {"line": "Hf 4f", "layer": "amorphous HfO₂", "inner_atoms": 13, "of_which_a_hole_counts_in_the_mean": 3, "shift_eV": "the zero", "Hf 4f binding energy from the valence edge of Si, less that of gaseous HfF₄ from the vacuum, eV": {"HSE06": -8.32, "r²SCAN": -8.02, "PBEsol": -7.92}, "standard_deviation_of_their_initial_state_shifts_in_PBEsol_eV": 0.19, "slope_of_the_layer's_initial_state_shifts_along_z_in_PBEsol_eV_per_nm": 0.02, "part of the line that is screening by the other layers, in the continuum model, eV": 0.01}, {"line": "O 1s", "layer": "amorphous HfO₂", "inner_atoms": 27, "of_which_a_hole_counts_in_the_mean": 3, "shift_eV": {"HSE06": -1.33, "r²SCAN": -1.4, "PBEsol": -1.32}, "O 1s binding energy from the valence edge of Si, eV": {"HSE06": 530.63, "r²SCAN": 530.88, "PBEsol": 531.12}, "standard_deviation_of_their_initial_state_shifts_in_PBEsol_eV": 0.23, "slope_of_the_layer's_initial_state_shifts_along_z_in_PBEsol_eV_per_nm": 0.02, "part of the line that is screening by the other layers, in the continuum model, eV": 0.01}, {"line": "O 1s", "layer": "amorphous SiO₂ between interfaces 3 and 4", "inner_atoms": 16, "of_which_a_hole_counts_in_the_mean": 3, "shift_eV": {"HSE06": 0.06, "r²SCAN": 0.05, "PBEsol": 0.03}, "O 1s binding energy from the valence edge of Si, eV": {"HSE06": 532.02, "r²SCAN": 532.33, "PBEsol": 532.47}, "standard_deviation_of_their_initial_state_shifts_in_PBEsol_eV": 0.33, "slope_of_the_layer's_initial_state_shifts_along_z_in_PBEsol_eV_per_nm": -0.11, "part of the line that is screening by the other layers, in the continuum model, eV": -0.53}], "the_same_atoms_in_the_clean_stack": [{"atom": "Hf285", "place": "2.2 Å into the amorphous HfO₂ from interface 2", "bonds_angstrom": {"O183": 2.03, "O231": 2.077, "O151": 2.093, "O234": 2.141, "O225": 2.166, "O179": 2.178, "O132": 2.341}, "iao_charge": 1.53, "Hf 4f shift, eV": {"HSE06": -0.2, "r²SCAN": -0.18, "PBEsol": -0.17}, "parts_of_PBEsol's_shift_eV": {"initial_state": -0.22, "final_state": 0.05}}, {"atom": "O234", "place": "3.5 Å into the amorphous HfO₂ from interface 2", "bonds_angstrom": {"Hf245": 2.052, "Hf176": 2.067, "Hf285": 2.141}, "bond_angles_degrees": [101, 101, 140], "iao_charge": -0.75, "O 1s shift, eV": {"HSE06": -1.58, "r²SCAN": -1.64, "PBEsol": -1.55}, "parts_of_PBEsol's_shift_eV": {"initial_state": -0.31, "final_state": -1.24}}], "with_the_defect": [{"charge": "+2", "net_spin_moment_mu_B": 0, "Fermi levels at which our DFT code's HSE06 has it lowest of the charges that stayed at the defect, in eV over the valence edge of Si where that layer comes nearest, in a gap of 1.13 eV": [0.0, 0.97], "place": "1.1 Å into the amorphous HfO₂ from interface 2", "new_bonds_angstrom": {"O165–Hf274": 2.23}, "broken_bonds_angstrom": {"Hf136–O165": 3.11, "O158–Hf230": 3.13, "O173–Hf208": 2.88}, "atoms_with_a_hole": [{"atom": "Hf285", "which": "2.4 Å from the defect's centre", "place": "2.3 Å into the amorphous HfO₂ from interface 2", "bonds_angstrom": {"O151": 1.923, "O231": 2.055, "O234": 2.068, "O179": 2.133, "O225": 2.187, "O132": 2.236}, "iao_charge": 1.53, "Hf 4f shift, eV": {"HSE06": 0.38, "r²SCAN": 0.35, "PBEsol": 0.37}, "parts_of_PBEsol's_shift_eV": {"initial_state": 0.3, "final_state": 0.07}, "change_eV": {"HSE06": 0.58, "r²SCAN": 0.53, "PBEsol": 0.54}, "parts_of_PBEsol's_change_eV": {"initial_state": 0.52, "final_state": 0.02}, "size_check_eV": -0.04}, {"atom": "O234", "which": "2.2 Å from the defect's centre", "place": "2.9 Å into the amorphous HfO₂ from interface 2", "bonds_angstrom": {"Hf245": 2.041, "Hf285": 2.068, "Hf176": 2.177}, "bond_angles_degrees": [98, 126, 137], "iao_charge": -0.77, "O 1s shift, eV": {"HSE06": -0.67, "r²SCAN": -0.79, "PBEsol": -0.74}, "parts_of_PBEsol's_shift_eV": {"initial_state": 0.46, "final_state": -1.2}, "change_eV": {"HSE06": 0.91, "r²SCAN": 0.86, "PBEsol": 0.8}, "parts_of_PBEsol's_change_eV": {"initial_state": 0.77, "final_state": 0.03}, "size_check_eV": -0.02}], "near_atoms_angstrom": {"O158": [-1.88, -0.22, 0.61], "O234": [0.97, 0.72, 1.79], "Hf245": [-0.98, 1.32, 1.62], "Hf285": [1.72, -1.11, 1.18], "Hf260": [-1.95, -0.34, -1.52], "O179": [-0.08, -1.74, 2.13], "O221": [-0.59, 0.05, -2.81], "O259": [-1.27, -2.31, -1.31], "O249": [-2.14, 1.8, -1.12], "O132": [2.46, -1.57, -0.88], "O143": [2.63, 1.02, -1.43], "O231": [1.29, -3.02, 0.57], "Hf253": [-0.78, -3.17, 0.75], "O264": [1.05, 3.03, -1.03], "O284": [0.1, 3.11, 1.53], "Si271": [3.43, -0.3, -0.98], "O225": [3.58, -0.08, 0.66]}, "PBEsol's initial-state changes of the near atoms' lines, with no hole, eV": {"O158 1s": 0.62, "O234 1s": 0.77, "Hf245 4f": 0.44, "Hf285 4f": 0.52, "Hf260 4f": 0.63, "O179 1s": 0.42, "O221 1s": 0.58, "O259 1s": 0.43, "O249 1s": 0.61, "O132 1s": 0.61, "O143 1s": 0.39, "O231 1s": 0.27, "Hf253 4f": 0.42, "O264 1s": 0.36, "O284 1s": 0.35, "Si271 2p": 0.33, "O225 1s": 0.31}}, {"charge": "0", "net_spin_moment_mu_B": 0, "Fermi levels at which our DFT code's HSE06 has it lowest of the charges that stayed at the defect, in eV over the valence edge of Si where that layer comes nearest, in a gap of 1.13 eV": [0.98, 1.13], "place": "1.1 Å into the amorphous HfO₂ from interface 2", "atoms_with_a_hole": [{"atom": "Hf285", "which": "2.0 Å from the defect's centre", "place": "2.2 Å into the amorphous HfO₂ from interface 2", "bonds_angstrom": {"O231": 2.064, "O151": 2.096, "O234": 2.096, "O225": 2.174, "O179": 2.181, "O132": 2.301, "Hf260": 3.819}, "iao_charge": 1.27, "Hf 4f shift, eV": {"HSE06": -0.74, "r²SCAN": -0.71, "PBEsol": -0.59}, "parts_of_PBEsol's_shift_eV": {"initial_state": -0.23, "final_state": -0.36}, "change_eV": {"HSE06": -0.54, "r²SCAN": -0.53, "PBEsol": -0.41}, "parts_of_PBEsol's_change_eV": {"initial_state": 0.0, "final_state": -0.41}, "size_check_eV": 0.01}, {"atom": "O234", "which": "2.5 Å from the defect's centre", "place": "3.3 Å into the amorphous HfO₂ from interface 2", "bonds_angstrom": {"Hf245": 2.037, "Hf176": 2.084, "Hf285": 2.096}, "bond_angles_degrees": [102, 104, 143], "iao_charge": -0.73, "O 1s shift, eV": {"HSE06": -1.58, "r²SCAN": -1.62, "PBEsol": -1.51}, "parts_of_PBEsol's_shift_eV": {"initial_state": -0.16, "final_state": -1.35}, "change_eV": {"HSE06": -0.01, "r²SCAN": 0.02, "PBEsol": 0.04}, "parts_of_PBEsol's_change_eV": {"initial_state": 0.15, "final_state": -0.11}, "size_check_eV": -0.01}], "near_atoms_angstrom": {"Hf285": [1.44, -0.99, 1.01], "Hf260": [-1.55, -0.38, -1.29], "Hf245": [-0.89, 1.25, 1.54], "O234": [0.98, 0.71, 2.16], "O158": [-2.43, 0.06, 0.78], "O179": [-0.27, -1.74, 2.13], "O249": [-1.9, 1.76, -1.04], "O221": [-0.54, -0.07, -2.89], "O259": [-1.28, -2.41, -1.32], "O132": [2.42, -1.63, -0.97], "O231": [1.2, -2.99, 0.58], "O264": [1.15, 2.91, -0.99], "O143": [2.83, 0.97, -1.48], "Hf253": [-0.85, -3.21, 0.76], "O284": [0.15, 3.06, 1.51], "O225": [3.43, -0.19, 0.69], "Si271": [3.47, -0.96]}, "PBEsol's initial-state changes of the near atoms' lines, with no hole, eV": {"Hf285 4f": 0.0, "Hf260 4f": 0.02, "Hf245 4f": -0.11, "O234 1s": 0.15, "O158 1s": 0.09, "O179 1s": -0.01, "O249 1s": 0.09, "O221 1s": 0.07, "O259 1s": 0.08, "O132 1s": 0.09, "O231 1s": 0.0, "O264 1s": 0.01, "O143 1s": 0.05, "Hf253 4f": -0.02, "O284 1s": -0.03, "O225 1s": -0.02, "Si271 2p": 0.03}}], "agreement_of_the_functionals_on_the_changes": {"margin": 0.1, "all methods": {"on_each_atom's_sign": {"agree": 3, "disagree": 0, "too_close_to_tell": 1}, "on_each_pair's_order": {"agree": 6, "disagree": 0}}, "r²SCAN against HSE06": {"on_each_atom's_sign": {"agree": 3, "disagree": 0, "too_close_to_tell": 1}, "on_each_pair's_order": {"agree": 6, "disagree": 0}, "mean_difference": -0.015, "mean_absolute_difference_as_percent_of_the_mean_size": 6.9, "mean_absolute_difference_in_changes_between_atoms_as_percent_of_their_mean_size": 6.1}, "PBEsol against HSE06": {"on_each_atom's_sign": {"agree": 3, "disagree": 0, "too_close_to_tell": 1}, "on_each_pair's_order": {"agree": 6, "disagree": 0}, "mean_difference": 0.0075, "mean_absolute_difference_as_percent_of_the_mean_size": 16.2, "mean_absolute_difference_in_changes_between_atoms_as_percent_of_their_mean_size": 16.4}}, "median minutes for one hole on 32 CPUs, with each functional starting from the last one's orbitals": {"PBEsol": 4.2, "r²SCAN": 11.1, "HSE06": 84.6}, "run_times": ["single points of the ground state in VASP, in PBEsol, then r²SCAN, then HSE06, 3 runs (288 to 289 atoms): 4,822 to 6,215 s each on 32 vCPUs (AMD EPYC).", "single points with a core hole in VASP, in PBEsol, then r²SCAN, then HSE06, 12 runs (288 to 289 atoms): 4,238 to 18,079 s each on 32 vCPUs (AMD EPYC, Intel Xeon).", "single points with a core hole and no empty bands in VASP, from PBEsol's ground state, in PBEsol, then r²SCAN, then HSE06, 7 runs (288 to 289 atoms): 16,663 to 41,129 s each on 32 vCPUs (AMD EPYC, Intel Xeon).", "single points with a core hole and no empty bands in VASP, from PBEsol's ground state, in PBEsol, 3 runs (289 atoms): 445 to 781 s each on 32 vCPUs (AMD EPYC).", "single points with a core hole and no empty bands in VASP, from PBEsol's ground state, in PBEsol, then r²SCAN, 2 runs (288 to 289 atoms): 1,082 to 1,199 s each on 32 vCPUs (AMD EPYC)."]}